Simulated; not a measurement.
{"formula": "CsPbAsO4", "space_group": "P2_1/m", "property": "relaxed structure and formation energy", "method": {"name": "r²SCAN", "program": "dft", "known_error": "On oxides and halides in our tests, it missed measured formation enthalpies by 0.07 eV per atom and volumes by 1% on average. Its competing phases and elements may have used any of our builds. Put on one zero, their energies agreed within 0.13 meV per atom in nine of ten, but about one magnetic run in fifty ended in another state."}, "notes": ["A learned potential took the relaxation's first steps, and DFT finished it. No distortion of lower symmetry was looked for, except any that an order of spins or orbitals brings, so the crystal may be unstable against one.", "The values with spin–orbit coupling rest on a further run, with no atom moved. All the others leave it out. In our tests on four compounds of Pb, formation energies lay 0.12 eV per atom below measured enthalpies on average without the coupling, and 0.03 below with it.", "The hull is built from a list of measured and predicted phases of these elements, in the same method. Most of those were relaxed by a learned potential and then loosely by DFT, which in a few left the potential's cell as it was.", "Without spin–orbit coupling, which lowers free atoms of Tl, Pb, Bi and Po, the cohesive energy is too high.", "A label such as O1 counts that element's sites, in the structure's order.", "The formation energy is relative to bcc Cs, fcc Pb, black As (not its usual form) and O₂ molecules.", "The gap in r²SCAN is typically 20 to 30% too narrow, by our tests.", "With spin–orbit coupling a gap in r²SCAN is usually too narrow, so it needn't be nearer the real one than the gap without."], "structure": {"cell": {"a": 6.554, "b": 6.004, "c": 8.106, "beta": 111.72}, "sites": [["Cs", "2e", 0.1963, 0.25, 0.4604], ["Pb", "2e", 0.2837, 0.25, 0.9967], ["As", "2e", 0.7668, 0.25, 0.8188], ["O", "2e", 0.9143, 0.25, 0.6882], ["O", "2e", 0.9483, 0.25, 0.0346], ["O", "4f", 0.3977, 0.5214, 0.2165]], "relaxed_in": "r²SCAN", "before_relaxation": {"source": "a calculated one from the Alexandria database", "space_group": "P2_1/m", "cell": {"a": 6.581, "b": 6.157, "c": 8.161, "beta": 110.52}, "sites": [["Cs", "2e", 0.1995, 0.25, 0.4572], ["Pb", "2e", 0.2808, 0.25, 0.9922], ["As", "2e", 0.765, 0.25, 0.8234], ["O", "2e", 0.9176, 0.25, 0.6908], ["O", "2e", 0.9452, 0.25, 0.0391], ["O", "4f", 0.4021, 0.5235, 0.2114]]}}, "values": {"formation_energy_eV_per_atom": -1.627, "energy_above_hull_meV_per_atom": 18, "cohesive_energy_eV_per_atom": 4.16, "band_gap_eV": 3.98, "gap_is_direct": false, "least_direct_gap_eV": 4.04, "density_g_per_cm3": 5.37, "volume_Å3_per_atom": 21.17, "magnetic_order": "none", "formation_energy_with_spin_orbit_eV_per_atom": -1.585, "band_gap_with_spin_orbit_eV": 3.75, "least_direct_gap_with_spin_orbit_eV": 3.81, "dimensions_of_bonding": 3, "is_polar": false, "nearest_neighbours_Å": {"As–O": 1.68, "Pb–O": 2.32, "Cs–O": 3.06}, "neighbours": {"Cs": "8 O at 3.06 to 3.27 Å", "Pb": "4 O (2 at 2.32, 1 at 2.33 and 1 at 2.76 Å) [PbO₄, all to one side, with angles of 64, 87, 89 and 128°]", "As": "4 O (1 at 1.68, 2 at 1.70 and 1 at 1.71 Å) [AsO₄ tetrahedron]", "O1": "1 As at 1.68 Å, 1 Pb at 2.76 Å and 3 Cs (1 at 3.06 and 2 at 3.22 Å)", "O2": "1 As at 1.71 Å, 1 Pb at 2.33 Å (As–O–Pb 101°) and 1 Cs at 3.23 Å", "O3": "1 As at 1.70 Å, 1 Pb at 2.32 Å (As–O–Pb 116°) and 2 Cs at 3.20 and 3.27 Å"}, "lowest_mixture_of_other_formulas": [{"formula": "Pb3(AsO4)2", "space_group": "P2_1/c", "share_of_atoms": 0.619, "formation_energy_eV_per_atom": -1.453, "structure_is_from": "the Materials Project"}, {"formula": "Cs3AsO4", "space_group": "Pnma", "share_of_atoms": 0.381, "formation_energy_eV_per_atom": -1.858, "structure_is_from": "the Materials Project"}], "energy_above_that_mixture_meV_per_atom": -20}, "notes_on_the_results": {"notes": ["Through its 4 O, Pb shares an edge with 1 As, and corners with 2 As. Through its 4 O, As shares an edge with 1 Pb, and corners with 2 Pb. That count leaves out Cs.", "The crystal lies 18 meV per atom above another structure of this formula, one built by analogy with a form of CsPbPO₄, in space group Pnma. That structure has a formation energy of −1.645 eV per atom and 19.8 Å³ per atom, and is listed with 28 atoms in its primitive cell. On its own mesh of k-points, that structure's gap is 4.2 eV in r²SCAN.", "The relaxed crystal is itself among the listed phases, one from Alexandria.", "No moments survive from a start with parallel spins.", "The band gap is indirect, from a point near k = (0.5, 0.31, 0) to a point near k = (0.49, 0.4, −0.49). The least direct gap lies at a point near k = (0.49, 0.38, −0.48). Here k is in the reciprocal axes of the conventional cell."]}, "run_times": {"relaxation_and_ground_state": ["The learned potential PET-MAD, first guess at the structure, which DFT may not use (14 atoms): 11 s on 4 vCPUs (AMD EPYC).", "r²SCAN single point, 3 runs (14 atoms): from 7 s (24 k-points) to 21 s (120 k-points) on 4 vCPUs (Intel Xeon), summing to 42 s.", "r²SCAN relaxation (14 atoms, 36 k-points, 7 steps): 9 s on 16 vCPUs (Intel Xeon).", "r²SCAN single point with band energies (14 atoms, 36 k-points, bands at 94 k-points): 16 s on 16 vCPUs (Intel Xeon).", "r²SCAN single point with band energies, 2 runs (14 atoms, 36 k-points): 16 s (bands at 37 k-points) and 16 s (bands at 34 k-points) on 4 vCPUs (Intel Xeon).", "r²SCAN+SOC single point with band energies, 2 runs (14 atoms, 24 k-points): 14 s (with a search for the band edges over many further k-points) and 15 s (bands at 16 k-points) on 16 vCPUs (Intel Xeon).", "Together these used 20 vCPU-minutes."]}}